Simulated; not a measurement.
{"formula": "NiF2", "space_group": "P4_2/mnm", "property": "sound speeds, the Debye temperature, and rough estimates of the thermal conductivity", "method": {"name": "Christoffel's equation for sound, starting from the crystal as relaxed in PBE", "program": "dft", "run_in": "PBE", "by_quantity": ["Debye temperature, longitudinal speed of sound, transverse speed of sound: PBE, from the elastic constants"], "in_general": "The elastic constants, from strained cells in the ground state's own method, give the speeds and the Debye temperature. Cahill's model gives the conductivity of a glass, and Slack's formula a rough one for the crystal, with no scattering calculated and the anharmonicity guessed from Poisson's ratio. In our test on 51 measured crystals, with r²SCAN's elastic constants, Slack's was typically off by a factor of 2.6, either way. The ground state's own program gives the stresses. Our own scripts fit the elastic constants to them, and apply the published formulas."}, "structure": {"cell": {"a": 4.72, "c": 3.095}, "sites": [["Ni", "2a", 0, 0, 0], ["F", "4f", 0.3033, 0.3033, 0]], "relaxed_in": "PBE", "starting_structure": "a measured one from the Crystallography Open Database"}, "values": {"longitudinal_sound_speed_of_a_polycrystal_in_km/s": 5.9, "shear_sound_speed_of_a_polycrystal_in_km/s": 2.95, "Debye_mean_of_the_sound_speeds_in_km/s": 3.24, "highest_sound_speed_in_any_direction_in_km/s": 6.54, "lowest_sound_speed_in_any_direction_in_km/s": 1.91, "acoustic_impedance_of_a_polycrystal_in_MRayl": 27.5, "Debye_temperature_from_the_elastic_constants_in_K": 427, "least_lattice_thermal_conductivity_at_300_K_by_Cahill's_model_in_W/(m_K)": 1.1, "lattice_thermal_conductivity_at_300_K_by_Slack's_formula_in_W/(m_K)": 4.4}, "notes_on_the_results": {"notes": ["Sound, from the elastic constants by the DFT code's PBE: in a polycrystal 5.90 km/s lengthwise and 2.95 in shear, from a bulk modulus of 108 GPa, a shear modulus of 40.5 GPa and a density of 4.66 g/cm³. Its acoustic impedance is 27.5 MRayl.", "The three waves' speeds in km/s are 5.30, 4.30 and 2.91 along a; 6.48, 2.91 and 2.91 along c. Over all directions they range from 1.91 to 6.54.", "Debye temperature: 427 K, from a mean speed of 3.24 km/s, which is over the single crystal's directions and weights the slowest waves most.", "Cahill's model gives 1.10 W/(m K) at 300 K for the conductivity that its lattice would have as a glass, which is roughly the least that it could have.", "Slack's formula gives 4.4 W/(m K) at 300 K, for 6 atoms in the primitive cell and a Grüneisen parameter of 2.00, which is only guessed from Poisson's ratio, 0.33. No scattering of phonons was calculated."]}, "run_times": {"this_calculation": ["PBE relaxation in a fixed cell for the elastic constants, 2 runs (6 atoms, 250 k-points, spin-polarised): 20 s (5 steps) and 24 s (4 steps) on 16 vCPUs.", "PBE relaxation in a fixed cell for the elastic constants, 3 runs (6 atoms, 250 k-points, spin-polarised): from 10 s (1 step) to 32 s (4 steps) on 4 vCPUs (AMD EPYC), summing to 72 s.", "Together these used 17 vCPU-minutes."]}}